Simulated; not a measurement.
{"formula": "Sc5Sn2", "space_group": "C2/c", "property": "electric field gradients and quadrupole couplings", "method": {"name": "r²SCAN", "program": "dft", "known_error": "In our tests on 74 crystals, none a known magnet or with a U, 83 quadrupole couplings lay typically 10% from the measured ones, but small ones can be far off, and in four salts with nearly degenerate d orbitals Fe's Mössbauer splittings were mostly 1.6 to 3 times too large."}, "notes": ["The gradients are for atoms at rest. Vzz is the tensor's principal value of largest size. A coupling is the size of eQVzz/h, for the isotope's tabulated quadrupole moment Q (Stone, IAEA, INDC(NDS)-0833, 2021). A site's number counts its element's sites in the structure's order.", "Spin–orbit coupling is left out, which can move the gradients at and beside Sn. In our tests it moved some heavy elements' by next to nothing, and Bi's in Bi₂Se₃ by over half.", "The gradients are those of the magnetic state, whose order, uneven filling of the orbitals or slight distortion can give a site a gradient or an asymmetry that the structure's symmetry forbids. Where it makes a site's atoms differ, the largest is given. An NQR line leaves out the hyperfine field of that order, which would split it."], "caution": "Some of these results are doubtful; see the notes after them.", "values": {"sites": {"Sc1": {"Vzz_1e21_V_per_m2": 2.03, "asymmetry": 0.66, "Vzz_axis": "along b", "isotope": "45Sc", "quadrupole_coupling_size_MHz": 10.8, "highest_NQR_line_MHz": 2.21}, "Sc2": {"Vzz_1e21_V_per_m2": 0.97, "asymmetry": 0.58, "Vzz_axis": "at 68° to its shortest bond (to Sn)", "isotope": "45Sc", "quadrupole_coupling_size_MHz": 5.13, "highest_NQR_line_MHz": 1.06}, "Sc3": {"Vzz_1e21_V_per_m2": 0.98, "asymmetry": 0.74, "Vzz_axis": "at 71° to its shortest bond (to Sn)", "isotope": "45Sc", "quadrupole_coupling_size_MHz": 5.2, "highest_NQR_line_MHz": 1.05}, "Sn": {"Vzz_1e21_V_per_m2": -9.35, "asymmetry": 0.18}}}, "structure": {"cell": {"a": 14.782, "b": 5.438, "c": 8.172, "beta": 96.24}, "sites": [["Sc", "4e", 0, 0.2359, 0.25], ["Sc", "8f", 0.1296, 0.1888, 0.9563], ["Sc", "8f", 0.2164, 0.351, 0.3147], ["Sn", "8f", 0.088, 0.3062, 0.5979]], "relaxed_in": "r²SCAN", "starting_structure": "a calculated one from the Alexandria database"}, "ground_state": {"method": "r²SCAN", "program": "dft", "energy_above_hull_meV_per_atom": 121, "magnetic_order": "ferromagnetic", "kind_of_order_is_decided_in_this_method": false}, "notes_on_the_results": {"notes": ["At Sn, a coarser mesh of k-points may change the gradient by up to a quarter, or by 0.04 × 10²¹ V/m² where it is small.", "The remaining notes are on the crystal's structure and ground state.", "The magnetic order is undecided, since the lowest states are too close to rank with confidence. DFT often gives a metal weak moments that the real one lacks, so this one's may not be real."]}, "run_times": {"this_property": ["r²SCAN single point with electric field gradients, 2 runs (14 atoms, spin-polarised): 62 s (576 k-points) and 69 s (288 k-points) on 16 vCPUs."]}}